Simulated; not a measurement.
{"formula": "Cs2MgGe3Se8", "space_group": "P2_12_12_1", "property": "relaxed structure and ground state", "method": {"name": "PBE", "program": "dft", "in_general": "The crystal is relaxed with density functional theory in a plane-wave PAW code, using PBE, a GGA functional, with spin. DFT starts from a learned potential's guess (PET-MAD or PET-OMat) where that lies near the starting structure, and from the starting structure too where the guess goes far. A few collinear magnetic orders are tried wherever a moment survives, and the relaxation keeps the starting symmetry unless such an order lowers it. All this is at 0 K, for perfectly ordered crystals, without zero-point energy, spin–orbit coupling, a Hubbard U or long-range dispersion forces."}, "structure": {"cell": {"a": 7.824, "b": 13.874, "c": 18.041}, "sites": [["Cs", "4a", 0.2168, 0.2085, 0.3481], ["Cs", "4a", 0.2431, 0.129, 0.9422], ["Mg", "4a", 0.015, -0.0028, 0.6486], ["Ge", "4a", 0.0153, 0.5293, 0.3484], ["Ge", "4a", 0.2304, 0.5498, 0.6818], ["Ge", "4a", 0.2423, 0.5481, 0.0212], ["Se", "4a", -0.0006, 0.4175, 0.4535], ["Se", "4a", 0.003, 0.9234, 0.26], ["Se", "4a", 0.0056, 0.1171, 0.7592], ["Se", "4a", 0.0124, 0.105, 0.5297], ["Se", "4a", 0.2084, 0.3827, 0.6428], ["Se", "4a", 0.2319, 0.1259, 0.1498], ["Se", "4a", 0.2368, 0.38, 0.0588], ["Se", "4a", 0.2375, 0.3755, 0.8473]], "relaxed_in": "PBE", "starting_structure": "a measured one from the Crystallography Open Database", "before_relaxation": {"space_group": "P2_12_12_1", "cell": {"a": 7.663, "b": 12.724, "c": 17.772}, "sites": [["Cs", "4a", 0.2306, 0.1874, 0.3483], ["Cs", "4a", 0.2442, 0.1261, 0.9462], ["Mg", "4a", 0.0193, 0.001, 0.6524], ["Ge", "4a", 0.0168, 0.5255, 0.3467], ["Ge", "4a", 0.235, 0.5501, 0.6776], ["Ge", "4a", 0.2399, 0.56, 0.017], ["Se", "4a", 0, 0.4027, 0.4497], ["Se", "4a", 0.0038, 0.9127, 0.2622], ["Se", "4a", 0.0089, 0.1212, 0.7677], ["Se", "4a", 0.0154, 0.1207, 0.5353], ["Se", "4a", 0.221, 0.3694, 0.6402], ["Se", "4a", 0.2285, 0.1313, 0.1501], ["Se", "4a", 0.2341, 0.3796, 0.053], ["Se", "4a", 0.2365, 0.3719, 0.8435]]}}, "values": {"volume_Å3_per_atom": 34.97, "density_g_per_cm3": 3.87, "formation_energy_eV_per_atom": -0.735, "band_gap_eV": 1.55, "least_direct_gap_eV": 1.55, "magnetic_order": "none"}, "measured": ["Measured at an unlisted temperature: a = 7.663 Å, b = 12.724 Å and c = 17.772 Å (Morris et al., Chemistry of Materials, 2013; COD 4001805). The relaxed volume is 13.0% larger. In the measured cell, the relaxed fractional coordinates put every atom within 0.29 Å of its measured place. One Cs atom's nearest Cs in the measured crystal lies at 4.36 Å, and in the relaxed one those two lie 4.99 Å apart. Either the calculation or the measurement may be at fault, since published coordinates are often much less sure than the cell."], "notes_on_the_results": {"notes": ["Relaxed Cs₂MgGe₃Se₈: space group P2_12_12_1, 56 atoms in the primitive cell, 34.97 Å³ per atom, 3.87 g/cm³", "Neighbours: Cs1 has 8 Se at 3.76 to 4.18 Å [2 more Se at 4.56 to 4.58 Å]. Cs2 has 9 Se at 3.75 to 4.08 Å. Mg has 4 Se (2 at 2.60, 1 at 2.61 and 1 at 2.62 Å) [MgSe₄ tetrahedron, angles 99 to 116°]. Ge1, Ge2 and Ge3 have 4 Se at 2.33 to 2.45 Å [GeSe₄ tetrahedron, angles 97 to 117°]. Se1, Se2 and Se5 have 2 Ge at 2.41 to 2.45 Å (83 to 103° apart) and 2 Cs at 3.86 to 4.18 Å. Se3 and Se6 have 1 Ge at 2.33 to 2.35 Å, 1 Mg at 2.60 to 2.61 Å and 2 Cs at 3.75 to 3.84 Å. Se4 has 1 Ge at 2.33 Å, 1 Mg at 2.62 Å and 3 Cs (1 at 3.92, 1 at 4.08 and 1 at 4.11 Å). Se7 has 2 Ge at 2.43 and 2.44 Å (82° apart) and 3 Cs (1 at 3.86, 1 at 3.96 and 1 at 4.07 Å). Se8 has 1 Ge at 2.34 Å, 1 Mg at 2.60 Å and 1 Cs at 3.83 Å. The shortest Ge–Ge distance is 3.21 Å and Mg–Ge 3.69 Å.", "Formation energy: −0.735 eV per atom, from bcc Cs (space group Im-3m), hcp Mg (space group P6_3/mmc), Ge (space group Fd-3m) and trigonal Se (space group P3_121).", "Magnetism: no moments survive from a start with parallel spins.", "Band gap (PBE): 1.55 eV, direct, at a point near k = (0, 0.11, 0). Here k is in the reciprocal axes of the conventional cell."]}, "run_times": {"this_calculation": ["The learned potential PET-MAD, first guess at the structure, which DFT may not use (56 atoms): 18 s on 4 vCPUs (AMD EPYC).", "PBE single point, 2 runs (56 atoms): 53 s (6 k-points, spin-polarised) and 73 s (24 k-points) on 16 vCPUs.", "PBE relaxation, 2 runs (56 atoms, 6 k-points): 21 s (2 steps) and 80 s (9 steps) on 16 vCPUs.", "PBE single point with band energies, 3 runs (56 atoms, 6 k-points): from 26 s (bands at 6 k-points) to 3.6 min (bands at 30 k-points) on 16 vCPUs, summing to 4.5 min.", "Together these used 2.2 vCPU-hours."]}}